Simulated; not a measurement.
{"formula": "C6H10N2O4", "space_group": "Ibam", "property": "refractive index and optical absorption", "method": {"name": "r²SCAN+rVV10 by independent particles, moved to HSE06's gap, without excitons, local fields, phonons or spin–orbit coupling", "program": "dft", "known_error": "In our tests on three crystals of molecules or rare-gas atoms the refractive index was 6 to 9% too high, partly because their relaxed cells are denser than the measured ones."}, "notes": ["Local fields, which are strong in a molecule or a molecular ion, would lower the index most along its bonds, and can halve the birefringence, though they hardly changed a carbonate's.", "The onsets rest on HSE06's gap, which is too narrow in such crystals, and leave out excitons, which lower a real edge and so take back much of that error, or reverse it. In our two tests, that gap lay 0.3 and 0.4 eV above the measured edge of absorption.", "Coordinates of k are in the reciprocal axes of the conventional cell."], "caution": "The crystal's structure or ground state is in some doubt; see the notes after the results.", "structure": {"cell": {"a": 8.25, "b": 12.228, "c": 6.731}, "sites": [["C", "8j", 0.0799, 0.1047, 0], ["C", "8j", 0.0892, 0.8985, 0], ["C", "8j", 0.1745, 0.9974, 0], ["H", "8j", 0.1572, 0.8226, 0], ["H", "16k", 0.0707, 0.2958, 0.1608], ["H", "16k", 0.0731, 0.3947, 0.3371], ["O", "8j", 0.1631, 0.1918, 0], ["O", "8j", 0.173, 0.5034, 0], ["N", "8g", 0, 0.3454, 0.25]], "relaxed_in": "r²SCAN+rVV10", "starting_structure": "a measured one from the Crystallography Open Database"}, "values": {"refractive_index_at_long_wavelengths": 1.94, "electronic_permittivity": 3.75, "refractive_index_at_589_nm": 2.13, "refractive_index_at_589_nm_by_polarisation": {"along a": 2.41, "along b": 2.08, "along c": 1.88}, "birefringence_at_long_wavelengths": 0.521, "birefringence_at_589_nm": 0.526, "abbe_number": null, "onset_of_direct_absorption_at_1_per_μm_eV": 2.4, "onset_above_band_gap_eV": 0.11, "onset_of_direct_absorption_at_10_per_μm_eV": 3.01, "direct_absorption_at_589_nm_per_μm": 0, "efficiency_of_an_ideal_solar_cell_0.5_μm_thick_by_direct_absorption_percent": 13.6}, "ground_state": {"method": "r²SCAN+rVV10", "program": "dft", "energy_above_hull_meV_per_atom": 146, "magnetic_order": "none"}, "notes_on_the_results": {"notes": ["Every transition is moved up by 0.69 eV, which makes the least direct gap 2.40 eV, as in HSE06. The band gap in HSE06 is 2.30 eV, and without phonons nothing is absorbed between the two.", "The transition across r²SCAN+rVV10's least direct gap, at the zone-boundary point k = (0.5, 0.5, 0), is forbidden or nearly so: its Kane energy 2|p|²/m is under 0.01 eV. The first transition at that point whose mean Kane energy is 1 eV or more lies 1.22 eV higher.", "Some polarisation reaches 1 per μm at 2.40 eV, and at 2.96 eV all of them do, a spread of 0.56 eV. By axis, it is first reached at 2.94 eV along a, 2.42 eV along b and 2.40 eV along c.", "Up to 9 eV, the mean ε₂, smoothed by 0.1 eV, has peaks of 1.2 at 2.6 eV, 10 at 3.6 eV, 3.0 at 5.7 eV and 3.7 at 6.3 eV.", "The mean index rises by 0.1402 from 656 to 486 nm, for an Abbe number of 8.1, which doesn't count, since the crystal absorbs at or near those wavelengths.", "Sunlight (AM1.5G) offers 9.0 mA/cm² above the band gap of 2.30 eV, of which a film 500 nm thick on a mirror, with no reflection at its front, absorbs 7.4 by direct transitions. With only the radiative loss of a perfect absorber with that gap, a film's efficiency would be 13.6%.", "The remaining notes are on the crystal's structure and ground state.", "Its volume ends 6% smaller than in the measured structure from which it began. The calculation leaves out thermal and zero-point expansion.", "In our tests on crystals of molecules, so narrow a gap in r²SCAN+rVV10 was typically 25 to 40% narrower than HSE06's, which may itself be too narrow."]}, "run_times": {"this_property": ["HSE06 single point with band energies (44 atoms, 36 k-points, bands at 4 k-points): 20 s on 16 vCPUs (AMD EPYC).", "r²SCAN+rVV10 single point with independent-particle optics (44 atoms, 72 k-points, 36-point k-mesh for the optics, 161 bands, k·p interpolation between the k-points): 58 s on 16 vCPUs (Intel Xeon).", "r²SCAN+rVV10 single point with independent-particle optics (44 atoms, 72 k-points, 1 k-point for the optics, 55 empty bands): 14 s on 16 vCPUs (AMD EPYC).", "Together these used 25 vCPU-minutes."]}}